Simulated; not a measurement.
{"material": "amorphous Y₀.₇Ga₀.₃O₁.₅ on GaN", "family": "amorphous insulators on GaN and silicon carbide", "design": {"channel": "GaN", "host": "Y", "guest": "Ga", "share": 0.3, "nitrogen": 0}, "what": "one cell of amorphous Y₀.₇Ga₀.₃O₁.₅", "formula": "Ga12Y28O60", "method": "Quenched from the melt with the learned potential PET-MAD, which also gave the vibrations, and relaxed with its cell in r²SCAN (our DFT code). The gap with vibrations is from one snapshot, so its difference from the gap at rest is noisy. A gap is at Γ. It passes over one filled level for every 20 anions, and up to as many empty ones that are spread over fewer than ten atoms. The optical permittivity is from r²SCAN in VASP.", "check_against_measurements": {"summary": "Barriers for holes were compared with 18 photoemission values from three groups, mostly of simple oxides on GaN. A change of insulator within one group's values was 0.63 eV off, against 1.03 eV for predicting no change, but among the metal oxides alone it was hardly better than predicting no change. Barriers for electrons failed the same check (1.6 eV off, no better than no change), and oxynitrides, the interface's own dipole and the other properties are unchecked.", "properties": {"barrier for holes": {"bar": "missed, with an error in a change of 0.63 eV, where 0.5 was allowed and predicting no change gives 1.03", "least_change_taken_as_resolved": "0.65 eV"}}, "failed": {"barrier for electrons": "an error in a change of 1.63 eV, against a bar of 0.50 and 1.60 for predicting no change"}}, "known_limit": "Against 12 measured cases on GaN and SiC, ten of this method's conduction edges were within about 0.8 eV, as often high as low. MgO's was about 3 eV too low, and that of an oxide of Al and Ti 1.5 eV too high. So a change in the barrier for electrons between insulators was no better than predicting none.", "caveats": ["By our own rule, a cell is partly crystallised if its cations' strongest Bragg peak is over half a perfect crystal's. Glassy ones have 0.15 to 0.4 of it, and some lie between.", "The hybrid's gaps of these glasses can miss those of real films by about 2 eV either way. Silica's is 9.9 eV against a measured 8.9 (Afanas'ev and Stesmans, 2000), and MgO's barriers on GaN are 2.3 eV for holes and 0.1 for electrons, against a measured 1.2 and 2.8 (Supardan and colleagues, 2019)."], "quench_ps": 13.8, "partly_crystallised": false, "density_g_cm3": 4.832, "optical_permittivity_zz": 3.584, "gap_ev": {"r2scan": 3.722, "hse06": 4.745, "dielectric_dependent_pbe0": 5.748, "dielectric_dependent_pbe0_with_vibrations": 5.387}, "cations": {"Ga": {"anions_around": 4.167, "median_bond_angstrom": 1.861}, "Y": {"anions_around": 6.393, "median_bond_angstrom": 2.295}}, "largest_force_left_ev_angstrom": 0.05, "structure_from_learned_potential": {"lattice_angstrom": [[11.378, 0.0, 0.0], [0.0, 11.378, 0.0], [0.0, 0.0, 11.378]], "sites_fractional": [["Ga", 0.1773, 0.0054, 0.012], ["O", 0.4519, 0.6621, 0.1969], ["O", 0.3975, 0.1926, 0.9338], ["Y", 0.493, 0.5365, 0.0378], ["Ga", 0.2524, 0.7256, 0.8963], ["Y", 0.9351, 0.4571, 0.4945], ["Y", 0.727, 0.9564, 0.0852], ["Y", 0.6251, 0.7581, 0.5347], ["O", 0.6424, 0.2318, 0.4079], ["O", 0.6846, 0.5574, 0.8859], ["O", 0.1534, 0.8844, 0.8976], ["Y", 0.9397, 0.1883, 0.921], ["O", 0.8678, 0.3895, 0.9684], ["Y", 0.7065, 0.2522, 0.5892], ["O", 0.6148, 0.8709, 0.2265], ["Y", 0.2468, 0.2919, 0.8851], ["Y", 0.5366, 0.0388, 0.3356], ["O", 0.1226, 0.052, 0.5228], ["Ga", 0.6065, 0.7136, 0.2292], ["Y", 0.1359, 0.9701, 0.7207], ["O", 0.6932, 0.3558, 0.7503], ["O", 0.9004, 0.6367, 0.0047], ["Y", 0.8825, 0.4921, 0.1453], ["O", 0.4976, 0.2522, 0.6536], ["Y", 0.734, 0.5466, 0.6905], ["Ga", 0.743, 0.6703, 0.9847], ["O", 0.2373, 0.1459, 0.7141], ["O", 0.9366, 0.5271, 0.6979], ["Y", 0.5691, 0.1884, 0.8399], ["Ga", 0.5925, 0.9926, 0.6384], ["Ga", 0.3186, 0.7416, 0.6246], ["O", 0.0684, 0.3352, 0.8048], ["Y", 0.8273, 0.9501, 0.7726], ["O", 0.7727, 0.3514, 0.2304], ["Ga", 0.993, 0.9715, 0.4706], ["Ga", 0.1995, 0.5316, 0.1103], ["O", 0.5643, 0.0267, 0.982], ["Y", 0.0933, 0.6549, 0.3437], ["O", 0.6766, 0.8113, 0.9598], ["O", 0.6383, 0.8563, 0.7183], ["Y", 0.1646, 0.4981, 0.6618], ["O", 0.7008, 0.096, 0.7079], ["O", 0.3338, 0.9642, 0.0264], ["O", 0.978, 0.0932, 0.7587], ["O", 0.4431, 0.4302, 0.4202], ["Y", 0.9903, 0.8125, 0.9919], ["Y", 0.059, 0.2155, 0.6227], ["O", 0.5289, 0.4164, 0.1957], ["O", 0.8896, 0.2441, 0.5125], ["O", 0.4184, 0.7937, 0.5066], ["O", 0.0628, 0.4603, 0.0697], ["O", 0.2379, 0.516, 0.2722], ["Y", 0.5049, 0.8635, 0.8693], ["O", 0.7345, 0.2087, 0.9552], ["O", 0.688, 0.6085, 0.1298], ["Y", 0.3646, 0.3562, 0.2496], ["Ga", 0.3813, 0.1355, 0.6365], ["O", 0.6291, 0.957, 0.488], ["O", 0.1487, 0.6247, 0.8191], ["O", 0.8782, 0.8428, 0.1526], ["O", 0.3931, 0.072, 0.4895], ["O", 0.1813, 0.6899, 0.061], ["O", 0.7979, 0.6888, 0.5752], ["O", 0.6012, 0.6397, 0.3758], ["O", 0.1783, 0.8254, 0.6004], ["O", 0.9454, 0.5316, 0.3169], ["Y", 0.9987, 0.5072, 0.8835], ["O", 0.7391, 0.4374, 0.5227], ["Ga", 0.9864, 0.9183, 0.2393], ["Ga", 0.4288, 0.0897, 0.0531], ["O", 0.3129, 0.4108, 0.7506], ["Y", 0.449, 0.444, 0.6245], ["O", 0.5605, 0.5972, 0.6324], ["Y", 0.391, 0.6252, 0.3859], ["O", 0.9376, 0.0426, 0.3327], ["O", 0.3203, 0.4341, 0.0561], ["O", 0.1036, 0.3713, 0.5359], ["Y", 0.8161, 0.1918, 0.3334], ["O", 0.8828, 0.9954, 0.9586], ["O", 0.9286, 0.7928, 0.811], ["Y", 0.2737, 0.9247, 0.4324], ["O", 0.1265, 0.1524, 0.9834], ["O", 0.4038, 0.7136, 0.973], ["O", 0.4531, 0.1805, 0.1868], ["O", 0.3458, 0.7922, 0.7722], ["Y", 0.6336, 0.4407, 0.3614], ["O", 0.5672, 0.3661, 0.9656], ["O", 0.112, 0.9239, 0.1365], ["Ga", 0.7185, 0.3862, 0.9071], ["O", 0.0668, 0.6069, 0.5179], ["O", 0.2575, 0.7521, 0.3279], ["Y", 0.6305, 0.2606, 0.1219], ["O", 0.0383, 0.8425, 0.3758], ["O", 0.3763, 0.9528, 0.2759], ["O", 0.3126, 0.5862, 0.573], ["Y", 0.3279, 0.8086, 0.1551], ["O", 0.6989, 0.1011, 0.2111], ["O", 0.4666, 0.028, 0.7357], ["Y", 0.9728, 0.7267, 0.636], ["O", 0.9307, 0.9171, 0.6055]]}, "structure_after_r2scan": {"lattice_angstrom": [[11.321, 0.107, 0.185], [0.107, 11.331, -0.042], [0.185, -0.042, 11.486]], "sites_fractional": [["Ga", 0.1831, 0.0048, 0.018], ["O", 0.4517, 0.6665, 0.1994], ["O", 0.3954, 0.1942, 0.9334], ["Y", 0.4973, 0.5387, 0.04], ["Ga", 0.2599, 0.7205, 0.9018], ["Y", 0.9335, 0.4583, 0.4925], ["Y", 0.73, 0.9557, 0.0862], ["Y", 0.6228, 0.7545, 0.5335], ["O", 0.6437, 0.2325, 0.4096], ["O", 0.6798, 0.5587, 0.8874], ["O", 0.1675, 0.882, 0.9067], ["Y", 0.9399, 0.1882, 0.9201], ["O", 0.8639, 0.3949, 0.9752], ["Y", 0.7081, 0.2491, 0.5881], ["O", 0.615, 0.873, 0.2256], ["Y", 0.2407, 0.276, 0.8668], ["Y", 0.5354, 0.0391, 0.3381], ["O", 0.1132, 0.0434, 0.5262], ["Ga", 0.6055, 0.7152, 0.231], ["Y", 0.1246, 0.9558, 0.7334], ["O", 0.7018, 0.3539, 0.7508], ["O", 0.9016, 0.6444, 0.9912], ["Y", 0.8793, 0.4998, 0.1456], ["O", 0.4983, 0.2504, 0.6569], ["Y", 0.7299, 0.5445, 0.6916], ["Ga", 0.7424, 0.6729, 0.9796], ["O", 0.2334, 0.1393, 0.7158], ["O", 0.9391, 0.5389, 0.7027], ["Y", 0.5709, 0.1903, 0.8409], ["Ga", 0.5977, 0.9891, 0.6391], ["Ga", 0.3196, 0.7405, 0.6288], ["O", 0.0569, 0.3255, 0.808], ["Y", 0.8239, 0.9522, 0.7777], ["O", 0.7755, 0.3534, 0.2286], ["Ga", 0.9803, 0.9748, 0.4708], ["Ga", 0.2005, 0.5323, 0.1098], ["O", 0.5705, 0.0318, 0.9808], ["Y", 0.0905, 0.6541, 0.3368], ["O", 0.6881, 0.8188, 0.9478], ["O", 0.64, 0.8509, 0.7159], ["Y", 0.158, 0.5036, 0.6584], ["O", 0.7005, 0.0942, 0.7073], ["O", 0.3411, 0.9674, 0.0332], ["O", 0.9716, 0.0902, 0.7574], ["O", 0.4414, 0.4314, 0.4184], ["Y", 0.9965, 0.8157, 0.9885], ["Y", 0.0562, 0.2096, 0.6225], ["O", 0.5357, 0.4198, 0.1971], ["O", 0.8909, 0.2397, 0.5087], ["O", 0.4169, 0.7919, 0.5072], ["O", 0.0621, 0.4659, 0.0713], ["O", 0.236, 0.5183, 0.2724], ["Y", 0.5054, 0.8654, 0.8695], ["O", 0.7391, 0.208, 0.9503], ["O", 0.6913, 0.6145, 0.1263], ["Y", 0.3668, 0.361, 0.2471], ["Ga", 0.383, 0.1318, 0.6407], ["O", 0.6242, 0.9538, 0.4871], ["O", 0.1589, 0.6142, 0.8334], ["O", 0.882, 0.8398, 0.1519], ["O", 0.3896, 0.0729, 0.4932], ["O", 0.1838, 0.6918, 0.0688], ["O", 0.7949, 0.6767, 0.5672], ["O", 0.6002, 0.6389, 0.3742], ["O", 0.1761, 0.8218, 0.6048], ["O", 0.9415, 0.531, 0.3164], ["Y", 0.0009, 0.5043, 0.8851], ["O", 0.737, 0.4342, 0.5243], ["Ga", 0.9855, 0.9142, 0.2414], ["Ga", 0.4319, 0.0957, 0.053], ["O", 0.3009, 0.4009, 0.7363], ["Y", 0.4443, 0.4412, 0.6185], ["O", 0.5564, 0.594, 0.6335], ["Y", 0.387, 0.628, 0.3866], ["O", 0.9426, 0.046, 0.3295], ["O", 0.3294, 0.4397, 0.0633], ["O", 0.098, 0.3705, 0.5419], ["Y", 0.8187, 0.1943, 0.33], ["O", 0.8881, 0.9928, 0.9621], ["O", 0.9686, 0.8215, 0.7932], ["Y", 0.2716, 0.9261, 0.4406], ["O", 0.1252, 0.147, 0.9791], ["O", 0.4103, 0.7157, 0.9748], ["O", 0.4567, 0.1842, 0.1859], ["O", 0.3507, 0.7877, 0.7741], ["Y", 0.634, 0.4386, 0.3633], ["O", 0.5687, 0.3643, 0.9666], ["O", 0.1162, 0.923, 0.1415], ["Ga", 0.7208, 0.3859, 0.9063], ["O", 0.065, 0.6063, 0.5104], ["O", 0.2528, 0.7566, 0.3328], ["Y", 0.6364, 0.2616, 0.1207], ["O", 0.0219, 0.8366, 0.3804], ["O", 0.3747, 0.9556, 0.2821], ["O", 0.3105, 0.5865, 0.5734], ["Y", 0.3251, 0.8134, 0.1606], ["O", 0.7042, 0.1028, 0.2104], ["O", 0.4684, 0.0263, 0.7381], ["Y", 0.9643, 0.7344, 0.6183], ["O", 0.8961, 0.9201, 0.5932]]}, "run_times": ["r²SCAN and HSE06 on the channel's crystal in our DFT code (4 atoms): 11 s on 16 vCPUs (Intel Xeon).", "melt, quench and vibrations of the glass with PET-MAD, 6 runs (100 atoms): 1,458 to 2,044 s each on 4 vCPUs (AMD EPYC).", "r²SCAN relaxation of the glass in our DFT code, 6 runs (100 atoms): 153 to 437 s each on 16 vCPUs (AMD EPYC, Intel Xeon).", "levels of the glass in our DFT code, once with HSE06 and twice with dielectric-dependent PBE0, 6 runs (100 atoms): 248 to 917 s each on 16 vCPUs (AMD EPYC, Intel Xeon).", "melt and quench of the insulator on the channel with PET-MAD, 10 runs (287 atoms): 673 to 2,195 s each on 16 vCPUs (AMD EPYC, Intel Xeon).", "r²SCAN relaxation of the stack in our DFT code, 10 runs (377 atoms): 387 to 1,108 s each on 16 vCPUs (Intel Xeon)."]}